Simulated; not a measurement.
{"formula": "NaAgMnTe3", "space_group": "P2_1/m", "property": "electric field gradients and quadrupole couplings", "method": {"name": "r²SCAN+rVV10", "program": "dft", "known_error": "In our tests on 74 crystals, none a known magnet or with a U, 83 quadrupole couplings lay typically 10% from the measured ones, but small ones can be far off, and in four salts with nearly degenerate d orbitals Fe's Mössbauer splittings were mostly 1.6 to 3 times too large."}, "notes": ["The gradients are for atoms at rest. Vzz is the tensor's principal value of largest size. A coupling is the size of eQVzz/h, for the isotope's tabulated quadrupole moment Q (Stone, IAEA, INDC(NDS)-0833, 2021). A site's number counts its element's sites in the structure's order.", "Spin–orbit coupling is left out, which can move the gradients at and beside Te. In our tests it moved some heavy elements' by next to nothing, and Bi's in Bi₂Se₃ by over half.", "The gradients are those of the magnetic state, whose order, uneven filling of the orbitals or slight distortion can give a site a gradient or an asymmetry that the structure's symmetry forbids. Where it makes a site's atoms differ, the largest is given. An NQR line leaves out the hyperfine field of that order, which would split it.", "The remaining notes are on the crystal's structure and ground state.", "r²SCAN+rVV10 can give a metal moments that are too large, or that the real one lacks, and can choose the wrong order."], "caution": "Some of these results are doubtful; see the notes after them.", "structure": {"cell": {"a": 8.381, "b": 4.045, "c": 9.515, "beta": 104.03}, "sites": [["Na", "2e", 0.1991, 0.25, 0.2685], ["Ag", "2e", 0.0644, 0.25, 0.599], ["Mn", "2e", 0.6761, 0.25, 0.1524], ["Te", "2e", 0.116, 0.25, 0.8969], ["Te", "2e", 0.554, 0.25, 0.8549], ["Te", "2e", 0.7186, 0.25, 0.4511]], "relaxed_in": "r²SCAN+rVV10", "starting_structure": "a calculated one from the Alexandria database"}, "values": {"sites": {"Na": {"Vzz_1e21_V_per_m2": 0.21, "asymmetry": 0.25, "Vzz_axis": "at 76° to its shortest bond (to Te)", "isotope": "23Na", "quadrupole_coupling_size_MHz": 0.522, "highest_NQR_line_MHz": 0.264}, "Ag": {"Vzz_1e21_V_per_m2": -1.39, "asymmetry": 0.32}, "Mn": {"Vzz_1e21_V_per_m2": 0.99, "asymmetry": 0.74, "isotope": "55Mn", "quadrupole_coupling_size_MHz": 7.93, "highest_NQR_line_MHz": 2.19}, "Te1": {"Vzz_1e21_V_per_m2": -11.9, "asymmetry": 0.22}, "Te2": {"Vzz_1e21_V_per_m2": -19.0, "asymmetry": 0.87}, "Te3": {"Vzz_1e21_V_per_m2": -8.25, "asymmetry": 0.38}}}, "ground_state": {"method": "r²SCAN+rVV10", "program": "dft", "energy_above_hull_meV_per_atom": 61, "magnetic_order": "ferromagnetic"}, "notes_on_the_results": {"notes": ["At Ag, Mn, Te1, Te2 and Te3, a coarser mesh of k-points may change the gradient by up to a quarter, or by 0.04 × 10²¹ V/m² where it is small.", "Where the asymmetry is near 1, Vzz's sign and axis say little."]}, "run_times": {"this_property": ["r²SCAN+rVV10 single point with electric field gradients, 2 runs (12 atoms, spin-polarised): 73 s (294 k-points) and 1.8 min (616 k-points) on 16 vCPUs (Intel Xeon)."]}}